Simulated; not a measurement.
{"material": "amorphous Zr₆₃Pd₃₇", "family": "amorphous metals", "design": {"base": "Zr", "second": "Pd", "second_percent": 37, "third": null, "third_percent": 0, "fourth": null, "fourth_percent": 0}, "nominal_atomic_percent": {"Pd": 37.0, "Zr": 63.0}, "method": "The learned potential PET-MAD-S 1.6 cooled 6 melts of about 100 atoms (starting temperature 1900 to 2100 K) at 15 to 17 K/ps, with its pressure corrected to DFT's, to 45% of their starting temperature, and then to 300 K in a few ps. r²SCAN then relaxed each glass's atoms and volume at 0 K. So fast a quench leaves more disorder than a real glass has, and the composition may really crystallise or unmix. VASP then calculated the cells in r²SCAN at one k-point, without spin. A cell counts as relaxed if no force is over 0.15 eV/Å. For the moduli, our DFT code relaxed the atoms of each cell further, to a tolerance of 0.01 eV/Å, in r²SCAN at one k-point, at VASP's volume and with spin treated as in VASP. In the cells that gave moduli, no atom moved by more than 0.07 Å. Our DFT code then relaxed the atoms again under each of six strains, at ±1%. A cell gives no moduli if an atom then moves by over 0.15 Å. The cells that stay elastic may be stiffer than the others. A standard error from two or three cells can be far too small. One k-point is coarse for a metal, so a finer mesh could move the moduli either way. The moduli are Voigt's averages, an upper bound. Neighbours are counted within the mean of their solid-angle shells, and their means are over the atoms. The mean bond length averages each kind of bond's median. The formation energy is from the elements' crystals and molecules, whose runs had their own cutoff and k-meshes, with no correction.", "check_against_measurements": {"summary": "Against measurements on amorphous metals, this method's mean error, and its root-mean-square error in a change, were: density 3% high and 9% (31 cases); Young's modulus 9% low and 17% (58 cases, and 2 with no value). Over amorphous materials of all sorts, they were 1% high and 2% for 50 bond lengths, and 1% high and 13% for 53 coordination numbers. No formation energy or thermal conductivity was compared. Magnetisations were compared almost only for alloys rich in Fe, Co and Ni. The spins start parallel, so a dilute alloy can keep a moment here and really be no ferromagnet, as Co₄₅Y₅₅ did, with 0.12 T. Moduli for which DFT relaxed the atoms under strain, as here, weren't compared with measurements. In those that were, a learned potential proposed how the atoms shift, which relaxes them less fully, and so gives stiffer values. So this record's method is probably further below measured moduli, on average, than that comparison shows.", "properties": {"density": {"bar": "missed, with an error in a change of 9%, against a bar of 5.5% and 80% for predicting no change", "least_change_taken_as_resolved": "10%"}, "Young's modulus": {"bar": "unchecked", "least_change_taken_as_resolved": "22%"}}}, "density_g_per_cm3": {"mean": 8.04, "standard_error": 0.007, "cells": 6}, "youngs_modulus_gpa": {"mean": 60.882, "standard_error": 0.717, "cells": 3}, "mean_coordination": {"mean": 12.327, "standard_error": 0.073, "cells": 6}, "mean_bond_length_angstrom": {"mean": 3.059, "standard_error": 0.003, "cells": 6}, "formation_energy_ev_per_atom": {"mean": -0.421, "standard_error": 0.002, "cells": 6}, "reuss_lower_bound_on_youngs_modulus_gpa": 54.545, "neighbours": {"Pd": {"Pd": {"number": 2.676, "median_distance_angstrom": 2.897}, "Zr": {"number": 8.185, "median_distance_angstrom": 2.891}}, "Zr": {"Pd": {"number": 4.807, "median_distance_angstrom": 2.891}, "Zr": {"number": 8.381, "median_distance_angstrom": 3.282}}}, "notes_on_the_results": {"remarks": ["Cell 2 gave no elastic constants. An atom moved by over 0.15 Å under a strain of 1%, which doesn't count as elastic.", "Cell 3 gave no elastic constants. An atom moved by over 0.15 Å under a strain of 1%, which doesn't count as elastic.", "Cell 6 gave no elastic constants. An atom moved by over 0.15 Å under a strain of 1%, which doesn't count as elastic."]}, "run_times": ["tight r²SCAN relaxation in our DFT code, 6 runs (100 atoms): 35 to 92 s each on 16 vCPUs (AMD EPYC).", "r²SCAN relaxations in our DFT code at a strain of each sign, 25 runs (100 atoms): 87 to 355 s each on 16 vCPUs (AMD EPYC, Intel Xeon)."]}